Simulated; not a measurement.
{"formula": "SrCaSi", "space_group": "Pnma", "property": "point defect", "of": {"defect": "P on Si's site"}, "method": {"name": "r²SCAN supercell at one k-point, searched from several starting structures in PBEsol, corrected for its size, and set against HSE06's band edges", "program": "VASP 6.6.1, with our DFT code for the band edges and the permittivity, and pydefect 0.10.1 for the correction", "known_error": "Twenty donors' levels were 0.15 eV from measured ones on average, but the seven deeper than 0.1 eV were 0.4 off and the worst 1.4; formation energies were 0.5 eV off for Schottky and Frenkel pairs, nearly all in halides, and a like calculation of neutral oxygen vacancies was 0.8 eV off."}, "notes": ["Charges from +1 to −1 were calculated, in a supercell of 48 atoms whose images lie 12.2 Å apart. There, at one mean-value k-point, away from Γ, VASP relaxed ten defect structures with PBEsol, and then, with r²SCAN, the best at each charge that the defect held. A relaxation stops, often at its first step in the second functional, once it is predicted to gain under 4 meV more in the first or 8 meV in the second, and that gain is counted. One that runs out of steps may have up to 50 meV left. The size correction (after Kumagai and Oba) uses a static permittivity of 23 to 26 by axis.", "Only the nearest neighbours are listed, so longer bonds may be left out."], "caution": "Some of these results are doubtful; see the notes after them.", "structure": {"cell": {"a": 8.098, "b": 4.933, "c": 9.097}, "sites": [["Sr", "4c", 0.0222, 0.25, 0.1794], ["Ca", "4c", 0.1475, 0.25, 0.5744], ["Si", "4c", 0.2681, 0.25, 0.895]], "relaxed_in": "r²SCAN", "starting_structure": "a measured one from the Crystallography Open Database"}, "values": {"host_band_gap_eV": 0.86, "stable_charges": [1, 0], "further_charges_may_be_stable": true, "transition_levels": [{"charges": "+1/0", "above_valence_band_eV": 0.85, "below_conduction_band_eV": 0.01, "kind": "shallow donor"}], "formation_energy_with_fermi_level_at_valence_band_top_eV": {"+1": -0.53, "0": 0.32}, "formation_energy_with_fermi_level_in_mid_gap_eV": -0.1, "growth_for_these_energies": {"favours_the_defect": "most", "chemical_potentials_from_elements_at_0_K_eV": {"P": -3.38, "Si": -1.64}, "in_equilibrium_with": ["elemental Sr", "solid SrCa₂P₂ from Alexandria"]}}, "ground_state": {"method": "r²SCAN", "program": "our DFT code", "energy_above_hull_meV_per_atom": 0, "magnetic_order": "none"}, "notes_on_the_results": {"notes": ["Aligned by the mean electrostatic potential, HSE06's valence-band top lies 0.15 eV below r²SCAN's, and its conduction-band bottom 0.01 eV above r²SCAN's, whose gap is 0.69 eV with the supercell's settings. Unless it is said below, a deep level stays put while those edges move, so its depth changes by that edge's shift.", "The level (+1/0) is shallow: no deeper state of its electron was found by a search that began in PBEsol, and a hydrogen-like model with a calculated band mass of 0.28 free-electron masses binds it by under 0.01 eV.", "At a charge of +1, it has 4 Ca at 2.99 to 3.05 Å and 5 Sr at 3.25 to 3.66 Å, where Si had 4 Ca at 3.04 to 3.09 Å and 5 Sr at 3.26 to 3.58 Å.", "At a charge of −1 the extra electrons spread widely from each of the search's usual starting structures that settled in PBEsol, whose conduction band lies too low. So four distorted starting structures were relaxed again at a k-point where that band lies 0.13 eV higher. None gave a settled structure with those electrons localised in the gap. A DX centre isn't ruled out.", "With the Fermi level less than 0.53 eV above the valence-band top its energy is below zero, so it would form until it had pushed the Fermi level back.", "The remaining notes are on the crystal's structure and ground state.", "At its size, the gap in r²SCAN is typically 20 to 40% too narrow, by our tests, and can be under half the real one."]}, "run_times": {"this_property": ["Our DFT code, r²SCAN single point (12 atoms, 45 k-points): 8 s on 4 vCPUs (AMD EPYC).", "Our DFT code, HSE06 single point with band energies (12 atoms, 54 k-points, bands at 3 k-points): 2.5 min on 16 vCPUs (AMD EPYC).", "Our DFT code, r²SCAN single point with band energies (12 atoms, 54 k-points, bands at 4 k-points): 9 s on 4 vCPUs (AMD EPYC).", "Our DFT code, r²SCAN DFPT Γ-point phonons, permittivity and Born charges with their ground state (12 atoms, 108 k-points, 500-point k-mesh for the density and further k-points of its own for the field's response): 2.3 min on 16 vCPUs (AMD EPYC).", "pydefect, finite-size charge corrections, 9 runs: 2 to 3 s each on 4 vCPUs (AMD EPYC), summing to 19 s.", "Its runs, timed or not, include those on the perfect crystal, and any on an element, but not those behind its hull of competing phases."]}}